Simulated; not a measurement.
{"series": "Ions by the loss of X from SbFX, in the gas", "what_changes": "the ligand X", "about": "These values are gathered from the members' own records, and the series may have further members that aren't given here. A pair of members is compared in the methods that have both. The methods disagree on it if two put it in opposite orders, each by more than any stated margin, and it's otherwise too close to tell if one is within that margin. Signs are counted likewise. A percentage is null where the mean size is within the margin. Agreement between methods doesn't show that they're right.", "quantities": [{"quantity": "the threshold at 0 K of dissociative attachment, with the electron on what is lost, in eV", "methods_and_checks": ["A threshold is the least energy that an electron has to bring for the parts at rest, with no barrier or resonance calculated, and a negative one means that the step gives out energy. Single points in PySCF, in a triple-zeta basis with diffuse functions (quadruple zeta for CCSD(T)), on ωB97X-D3(BJ) structures, with a shared spin–orbit shift and, unless the value is vertical, zero-point energy. A member may never have been made. Each ion has the lowest form that any start reached. Other isomers weren't searched for, and may lie lower. Thresholds of attachment aren't checked against measurements."], "members": [{"member": "e⁻ + SbHF → SbF + H⁻ (X = H)", "ωB97M-V": 1.8, "PBE0-D3(BJ)": 1.91, "r²SCAN-D4": 1.85, "B2GP-PLYP-D3(BJ)": 1.96, "CCSD(T)": 1.8}, {"member": "e⁻ + SbF2 → SbF + F⁻ (X = F)", "ωB97M-V": 1.17, "PBE0-D3(BJ)": 1.18, "r²SCAN-D4": 1.25, "B2GP-PLYP-D3(BJ)": 1.12, "CCSD(T)": 1.16}, {"member": "e⁻ + SbFCl → SbF + Cl⁻ (X = Cl)", "ωB97M-V": -0.24, "PBE0-D3(BJ)": -0.16, "r²SCAN-D4": -0.18, "B2GP-PLYP-D3(BJ)": -0.23, "CCSD(T)": -0.27}, {"member": "e⁻ + SbFBr → SbF + Br⁻ (X = Br)", "ωB97M-V": -0.51, "PBE0-D3(BJ)": -0.41, "r²SCAN-D4": -0.43, "B2GP-PLYP-D3(BJ)": -0.47, "CCSD(T)": -0.56}], "agreement": {"margin": 0.05, "all methods": {"on_each_member's_sign": {"agree": 4, "disagree": 0}, "on_each_pair's_order": {"agree": 6, "disagree": 0}}, "PBE0-D3(BJ) against ωB97M-V": {"on_each_member's_sign": {"agree": 4, "disagree": 0}, "on_each_pair's_order": {"agree": 6, "disagree": 0}, "mean_difference": 0.075, "mean_absolute_difference_as_percent_of_the_mean_size": 8.1, "mean_absolute_difference_in_changes_between_members_as_percent_of_their_mean_size": 3.8}, "r²SCAN-D4 against ωB97M-V": {"on_each_member's_sign": {"agree": 4, "disagree": 0}, "on_each_pair's_order": {"agree": 6, "disagree": 0}, "mean_difference": 0.0675, "mean_absolute_difference_as_percent_of_the_mean_size": 7.3, "mean_absolute_difference_in_changes_between_members_as_percent_of_their_mean_size": 1.3}, "B2GP-PLYP-D3(BJ) against ωB97M-V": {"on_each_member's_sign": {"agree": 4, "disagree": 0}, "on_each_pair's_order": {"agree": 6, "disagree": 0}, "mean_difference": 0.04, "mean_absolute_difference_as_percent_of_the_mean_size": 7.0, "mean_absolute_difference_in_changes_between_members_as_percent_of_their_mean_size": 7.9}, "CCSD(T) against ωB97M-V": {"on_each_member's_sign": {"agree": 4, "disagree": 0}, "on_each_pair's_order": {"agree": 6, "disagree": 0}, "mean_difference": -0.0225, "mean_absolute_difference_as_percent_of_the_mean_size": 2.4, "mean_absolute_difference_in_changes_between_members_as_percent_of_their_mean_size": 2.0}}}, {"quantity": "the threshold at 0 K of dissociative ionisation, in eV", "methods_and_checks": ["A threshold is the least energy that an electron has to bring for the parts at rest, with no barrier or resonance calculated, and a negative one means that the step gives out energy. Single points in PySCF, in a triple-zeta basis with diffuse functions (quadruple zeta for CCSD(T)), on ωB97X-D3(BJ) structures, with a shared spin–orbit shift and, unless the value is vertical, zero-point energy. A member may never have been made. Each ion has the lowest form that any start reached. Other isomers weren't searched for, and may lie lower. The check that follows covers only the members that are marked as within it. On 16 measured thresholds of dissociative ionisation (of halomethanes, three hydrides and three carbonyls), ωB97M-V is off by a mean of 0.25 eV (2.1%), which passes the limit of 3% that was set beforehand, as do its trends."], "members": [{"member": "e⁻ + SbHF → SbF⁺ + H + 2 e⁻ (X = H)", "ωB97M-V": 11.13, "PBE0-D3(BJ)": 11.16, "r²SCAN-D4": 11.27, "B2GP-PLYP-D3(BJ)": 11.04, "CCSD(T)": 11.12}, {"member": "e⁻ + SbF2 → SbF⁺ + F + 2 e⁻ (X = F)", "ωB97M-V": 13.07, "PBE0-D3(BJ)": 13.07, "r²SCAN-D4": 13.27, "B2GP-PLYP-D3(BJ)": 13.05, "CCSD(T)": 13.11}, {"member": "e⁻ + SbFCl → SbF⁺ + Cl + 2 e⁻ (X = Cl)", "ωB97M-V": 11.91, "PBE0-D3(BJ)": 12.03, "r²SCAN-D4": 12.13, "B2GP-PLYP-D3(BJ)": 11.85, "CCSD(T)": 11.86}, {"member": "e⁻ + SbFBr → SbF⁺ + Br + 2 e⁻ (X = Br)", "ωB97M-V": 11.29, "PBE0-D3(BJ)": 11.52, "r²SCAN-D4": 11.63, "B2GP-PLYP-D3(BJ)": 11.34, "CCSD(T)": 11.3}], "agreement": {"margin": 0.05, "all methods": {"on_each_member's_sign": {"agree": 4, "disagree": 0}, "on_each_pair's_order": {"agree": 6, "disagree": 0}}, "PBE0-D3(BJ) against ωB97M-V": {"on_each_member's_sign": {"agree": 4, "disagree": 0}, "on_each_pair's_order": {"agree": 6, "disagree": 0}, "mean_difference": 0.095, "mean_absolute_difference_as_percent_of_the_mean_size": 0.8, "mean_absolute_difference_in_changes_between_members_as_percent_of_their_mean_size": 12.1}, "r²SCAN-D4 against ωB97M-V": {"on_each_member's_sign": {"agree": 4, "disagree": 0}, "on_each_pair's_order": {"agree": 6, "disagree": 0}, "mean_difference": 0.225, "mean_absolute_difference_as_percent_of_the_mean_size": 1.9, "mean_absolute_difference_in_changes_between_members_as_percent_of_their_mean_size": 9.6}, "B2GP-PLYP-D3(BJ) against ωB97M-V": {"on_each_member's_sign": {"agree": 4, "disagree": 0}, "on_each_pair's_order": {"agree": 6, "disagree": 0}, "mean_difference": -0.03, "mean_absolute_difference_as_percent_of_the_mean_size": 0.5, "mean_absolute_difference_in_changes_between_members_as_percent_of_their_mean_size": 7.1}, "CCSD(T) against ωB97M-V": {"on_each_member's_sign": {"agree": 4, "disagree": 0}, "on_each_pair's_order": {"agree": 6, "disagree": 0}, "mean_difference": -0.0025, "mean_absolute_difference_as_percent_of_the_mean_size": 0.2, "mean_absolute_difference_in_changes_between_members_as_percent_of_their_mean_size": 4.5}}}, {"quantity": "the threshold at 0 K of dissociative attachment, with the electron on what remains, in eV", "methods_and_checks": ["A threshold is the least energy that an electron has to bring for the parts at rest, with no barrier or resonance calculated, and a negative one means that the step gives out energy. Single points in PySCF, in a triple-zeta basis with diffuse functions (quadruple zeta for CCSD(T)), on ωB97X-D3(BJ) structures, with a shared spin–orbit shift and, unless the value is vertical, zero-point energy. A member may never have been made. Each ion has the lowest form that any start reached. Other isomers weren't searched for, and may lie lower. Thresholds of attachment aren't checked against measurements."], "members": [{"member": "e⁻ + SbHF → SbF⁻ + H (X = H)", "ωB97M-V": 1.25, "PBE0-D3(BJ)": 1.22, "r²SCAN-D4": 1.3, "B2GP-PLYP-D3(BJ)": 1.25, "CCSD(T)": 1.26}, {"member": "e⁻ + SbF2 → SbF⁻ + F (X = F)", "ωB97M-V": 3.19, "PBE0-D3(BJ)": 3.13, "r²SCAN-D4": 3.3, "B2GP-PLYP-D3(BJ)": 3.25, "CCSD(T)": 3.24}, {"member": "e⁻ + SbFCl → SbF⁻ + Cl (X = Cl)", "ωB97M-V": 2.03, "PBE0-D3(BJ)": 2.09, "r²SCAN-D4": 2.16, "B2GP-PLYP-D3(BJ)": 2.06, "CCSD(T)": 1.99}, {"member": "e⁻ + SbFBr → SbF⁻ + Br (X = Br)", "ωB97M-V": 1.41, "PBE0-D3(BJ)": 1.58, "r²SCAN-D4": 1.66, "B2GP-PLYP-D3(BJ)": 1.55, "CCSD(T)": 1.44}], "agreement": {"margin": 0.05, "all methods": {"on_each_member's_sign": {"agree": 4, "disagree": 0}, "on_each_pair's_order": {"agree": 6, "disagree": 0}}, "PBE0-D3(BJ) against ωB97M-V": {"on_each_member's_sign": {"agree": 4, "disagree": 0}, "on_each_pair's_order": {"agree": 6, "disagree": 0}, "mean_difference": 0.035, "mean_absolute_difference_as_percent_of_the_mean_size": 4.1, "mean_absolute_difference_in_changes_between_members_as_percent_of_their_mean_size": 12.1}, "r²SCAN-D4 against ωB97M-V": {"on_each_member's_sign": {"agree": 4, "disagree": 0}, "on_each_pair's_order": {"agree": 6, "disagree": 0}, "mean_difference": 0.135, "mean_absolute_difference_as_percent_of_the_mean_size": 6.9, "mean_absolute_difference_in_changes_between_members_as_percent_of_their_mean_size": 9.6}, "B2GP-PLYP-D3(BJ) against ωB97M-V": {"on_each_member's_sign": {"agree": 4, "disagree": 0}, "on_each_pair's_order": {"agree": 6, "disagree": 0}, "mean_difference": 0.0575, "mean_absolute_difference_as_percent_of_the_mean_size": 2.9, "mean_absolute_difference_in_changes_between_members_as_percent_of_their_mean_size": 7.0}, "CCSD(T) against ωB97M-V": {"on_each_member's_sign": {"agree": 4, "disagree": 0}, "on_each_pair's_order": {"agree": 6, "disagree": 0}, "mean_difference": 0.0125, "mean_absolute_difference_as_percent_of_the_mean_size": 1.6, "mean_absolute_difference_in_changes_between_members_as_percent_of_their_mean_size": 4.5}}}]}